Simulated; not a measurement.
{"film": "amorphous In–Ga–Zn oxide (In:Ga:Zn = 3:2:1)", "defect": "one F in place of an O", "series": "F atoms in place of O in amorphous In–Ga–Zn oxide (In:Ga:Zn = 3:2:1), from site to site", "method": "Plane-wave PAW DFT in our DFT code, at the one k-point (¼, ¼, ¼) and at the film's own fixed lattice. r²SCAN found the structures, with the middle of a smooth cutoff at 330 eV in the searches and then at 540 eV. HSE06, DD-PBE0 and HISS are single points at those structures, at 510 eV. DD-PBE0 has 1/ε∞ = 0.267 of exact exchange, by the film's calculated ε∞, and HISS is a double range-separated hybrid. An even number of electrons was relaxed without spin, and then tested for a lower magnetic state in r²SCAN, but not in the hybrids. \"HSE06, relaxed\" is no single point, but has each structure converged again in HSE06. At each charge DFT relaxed starting structures about the site. Where a first round of those gave a form of the wanted sort, with an even number of electrons, a learned potential proposed more. The lowest form of that sort was taken, which needn't be the lowest in the cell. Where hops were searched, it then settled, step by step, into any lower minimum that it reaches with its charge kept, either over less than 0.2 eV or, if that minimum is no hop away, by a way no higher than its lowest hop. The film wasn't annealed about it. At +1 it's the ion F⁻ at the chosen O's site, or within 2.5 Å of it. At −1, r²SCAN searched for a form that traps two further electrons on metals, of which one lies within 4.2 Å of that site or of the ion. Where there is none, or the level (+1/−1) lies over the conduction edge, it's a shallow donor as far as this search shows, and any such trap is at most metastable. Its starts had the ion at or beside its site, so that form and level are for an ion that has had no time to diffuse away. Parting into a neutral vacancy and a distant ion is often lower, and is estimated apart, where both were calculated. That adds the vacancy's formation energy to that of the added ion that is its cell's lowest in r²SCAN, with no interaction or barrier. Charge 0 wasn't searched, since all three traps of one electron that we tested gave it to the band in a larger cell. A formation energy has the Fermi level at the same method's conduction edge, counts F from ½F₂ and O from ½O₂ at rest, and has Kumagai and Oba's correction for a charge's images. A level (q/q′) is the Fermi level at which those charges' lowest forms tie. Unless they say otherwise, levels are counted from the same method's conduction edge in the perfect cell, with its atoms at rest, so a positive one is in the band. The valence edge is that cell's highest filled level, and a level under it means that the holes would rather be in the band. Two charges' forms may lie at different places, and what is calculated from both then includes the energy of that move. The edges are from a 2×2×2 mesh through Γ. Electrons that spread over more than a quarter of the atoms are the band's, and give no value. Atoms' charges and spins, lengths and harmonic wavenumbers are r²SCAN's, the last with all but the defect's own atoms held. A free energy adds the ideal gases, those atoms' modes and an O₂'s spin states, less the chosen O's three modes for each O of the film that those atoms include or replace, and no other change in the film's vibrations or edges. To see whether the glass itself had relaxed, each of r²SCAN's forms was undone and relaxed, which can miss a gain. A form one hop away wasn't, and may include one. It's the end of a hop that was recorded, and others may end lower. In, Ga and Zn count as bonded to O, F or N within 2.65, 2.35 and 2.5 Å, and to Cl within 0.35 more. Two anions are bonded within 2.1 Å, or 2.3 with Cl. A metal's count of O leaves out an added O₂. Its bond to O is broken or made if it passes that length by 0.15 Å on both sides. Coordinates are in Å from the middle of the defect's anions, or from the O that has most of a lone hole, as are a form's distances to the chosen site and to other forms. The film's change leaves out any atom that is added or taken out, with its bonds.", "film's_making": "The film is modelled by 8 cubic, periodic and stoichiometric cells of 174 atoms, with no surface and no hydrogen of their own. A learned potential cooled each from a melt, at 10 K/ps from 1,900 to 700 K, at no pressure. r²SCAN relaxed the cells to zero pressure, though a cube keeps a shear stress of about 1 GPa, and aged them: it put a vacancy (neutral, and +2) or a proton at each O, or a hydride beside each metal atom, relaxed, undid that and relaxed again, and kept any form that was over 0.04 eV lower with no O–O or metal–metal bond. A wider search can still find lower ones. A sputtered or ALD film isn't made so, and its structure may differ.", "known_errors": "At 30 sites of ten such defects in three compositions, r²SCAN's search was repeated with up to twice the starts and other random shakes. Of their 55 forms, 51 kept their energy within 0.05 eV. The other four differed by 0.3 to 0.5 eV (20 to 35% of r²SCAN's mean gap), two each way, so a search can miss a lower form. The two that fell were among the five traps beside F or Cl, so the level (+1/−1) may well be too high, there by 0.15 eV. In cells four times as large, relaxed again in r²SCAN at the lower cutoff and with no new search, 55 formation energies moved by 0.13 eV, and 39 levels by 0.12 (root mean squares; both about 9% of that gap). Those of charged added O, of two holes and of two trapped electrons moved by up to 0.5. At the same structures, 16 r²SCAN levels differed in VASP by 0.04 eV, and 47 formation energies by 0.08 (root mean squares; 3 and 6% of that gap). From each method's conduction edge, 27 two-electron levels of added O, and of N, F or Cl in an O's place, lay on average 0.60 eV higher in r²SCAN than in the RPA with G₀W₀'s edge, and 0.42 higher in HSE06 (20 and 14% of G₀W₀'s gap). DD-PBE0's and HISS's differed from the RPA's by 2 and 4% of it (root mean squares).", "lab_check": "No energy or level of this defect in an amorphous film was compared with a measurement, so those and their trends with composition are unchecked. In crystals, the enthalpies of making ZnF₂ and GaF₃ from their metals' oxides and F₂, with O₂ given off, were compared with measured ones, at 298 K and with r²SCAN's harmonic modes. HSE06's were 2.5% off (0.05 eV for each F; a root mean square), within our bar of 0.2 eV, r²SCAN's and DD-PBE0's 3%, and HISS's 6%. In crystalline In₂O₃ and ZnO, r²SCAN's search found no form that traps further electrons. That agrees with measured films of In₂O₃ and (Mg,Zn)O, in which F is a shallow donor, though most of their F gives no carrier. HSE06's gap of amorphous InGaZnO₄ is 21% under measured ones, and DD-PBE0's and HISS's are 8 to 9% over.", "cell": {"atoms": "In36 Ga24 Zn12 O102", "side_Å": 13.09, "film's_density_g/cm³": 6.15}, "site": "cell 6, site 108 (InGa2), an O that was chosen at random, apart from its cell's others", "that_O_in_the_perfect_film": {"its_metals_(and_how_many_O_each_has)": "Ga at 1.85 Å (4 O), Ga at 1.88 Å (4 O), In at 2.20 Å (5 O)", "Bader_charge_e": -1.32, "electron's_potential_energy_over_the_mean_at_O_eV": -0.1, "atoms_within_3.5_Å_of_it_xyz": "O 0.00 0.00 0.00; Ga 0.29 1.81 0.20; Ga 0.36 -1.05 1.52; In -0.05 -0.49 -2.14; O 1.00 -2.16 -1.46; O -1.81 0.69 -2.11; O -1.21 -0.87 2.48; O -0.41 2.32 1.80; O 2.07 2.21 0.10; O 2.04 -0.65 2.18; O -0.22 2.85 -1.27; O 1.62 0.70 -2.73; O 0.86 -2.89 1.43; Ga -3.17 0.06 -1.05; O -3.36 0.51 0.72"}, "cell's_gap_eV": {"r²SCAN": 1.32, "HSE06": 2.42, "DD-PBE0": 3.28, "HISS": 3.38, "HSE06, relaxed": 2.48}, "calculated_static_permittivity_in_the_correction": 14.0, "charges": [{"charge": "+1", "starting_structures": "26", "it_is": "a fluoride ion", "its_anions": [{"atom": "F", "its_metals_(and_how_many_O_each_has)": "Ga at 1.94 Å (3 O), Ga at 1.99 Å (3 O)", "Bader_charge_e": -0.79}], "from_the_chosen_site_Å": 0.19, "film's_change": {"furthest_move": "In by 0.31 Å"}, "atoms_within_3.5_Å_xyz": "F 0.00 0.00 0.00; Ga 0.22 1.92 0.07; Ga 0.31 -1.18 1.58; In -0.11 -0.57 -2.60; O 0.84 -2.08 -1.51; O -1.78 0.61 -2.07; O -1.31 -0.92 2.32; O -0.55 2.23 1.65; O 2.01 2.09 0.01; O 2.00 -0.70 2.03; O -0.27 2.84 -1.44; O 1.53 0.72 -2.88; O 0.80 -2.97 1.34; Ga -3.25 -0.05 -1.18", "its_own_atoms'_wavenumbers_cm⁻¹": [388, 300, 198], "formation_energy_eV": {"r²SCAN": -0.92, "HSE06": -0.74, "DD-PBE0": -0.38, "HISS": -0.38, "HSE06, relaxed": -0.68}, "of_which_the_images'_correction_in_r²SCAN_eV": 0.1, "to_add_for_a_free_energy_eV": {"against": "1 bar of F₂ and 0.2 bar of O₂", "100 °C": -0.06, "400 °C": -0.12}}, {"charge": "−1", "starting_structures": "43, of which 31 shared their charge with a band, or had no bond to hold it", "it_is": "a fluoride ion, with two electrons trapped near it", "its_anions": [{"atom": "F", "its_metals_(and_how_many_O_each_has)": "Ga at 1.85 Å (3 O), In at 2.21 Å (4 O)", "Bader_charge_e": -0.8}], "trapped_electrons": {"of_the_highest_filled_level": "In with 4 O has 19% (and gains 0.58 e), Ga with 3 O has 19% (and gains 0.57 e)", "closest_of_those_metals": "In–Ga at 2.81 Å, against 3.31 in the perfect film"}, "from_the_chosen_site_Å": 0.37, "film's_change": {"furthest_move": "O by 2.16 Å", "move_over_0.5_Å": "2 O and 1 Ga", "bonds_broken": "1 In–O", "bonds_made": "1 In–O"}, "atoms_within_3.5_Å_xyz": "F 0.00 0.00 0.00; Ga 0.47 1.76 0.33; In 0.15 -0.78 -2.06; O -1.60 0.48 -2.11; O 1.14 -2.34 -1.08; O -0.24 2.07 1.95; O -0.02 2.68 -1.19; O 2.27 1.84 0.30; Ga 0.36 -1.78 2.37; Ga -2.92 -0.13 -0.98; O 1.76 0.51 -2.54; O 2.10 -1.02 2.24; O -3.15 0.45 0.75; O -2.59 -1.95 -0.69", "its_own_atoms'_wavenumbers_cm⁻¹": [470, 284, 179], "trapped_electrons'_Kohn–Sham_level_from_the_conduction_edge_eV": {"r²SCAN": -0.42, "HSE06": -1.02, "DD-PBE0": -1.81, "HISS": -1.57, "HSE06, relaxed": -1.2}, "formation_energy_eV": {"r²SCAN": 1.7, "HSE06": 1.51, "DD-PBE0": 1.15, "HISS": 1.3, "HSE06, relaxed": 1.45}, "of_which_the_images'_correction_in_r²SCAN_eV": 0.09, "to_add_for_a_free_energy_eV": {"against": "1 bar of F₂ and 0.2 bar of O₂", "100 °C": -0.06}}], "between_the_charges'_forms_in_r²SCAN_Å": {"+1 and −1": 0.5}, "levels_from_the_conduction_edge_eV": {"(+1/−1)": {"r²SCAN": 1.31, "HSE06": 1.13, "DD-PBE0": 0.77, "HISS": 0.84, "HSE06, relaxed": 1.06}}, "stablest_of_these_charges_at_the_conduction_edge,_before_any_hop": {"r²SCAN": "+1", "HSE06": "+1", "DD-PBE0": "+1", "HISS": "+1", "HSE06, relaxed": "+1"}, "those_methods_agree_on_it": true, "formation_energy_of_this_site's_bare_vacancy,_before_any_settling_elsewhere,_by_charge_eV": {"+2": {"r²SCAN": 2.99, "HSE06": 3.24, "DD-PBE0": 4.03, "HISS": 4.49, "HSE06, relaxed": 3.36}, "0": {"r²SCAN": 4.12, "HSE06": 4.0, "DD-PBE0": 4.04, "HISS": 4.45, "HSE06, relaxed": 4.0}}, "energy_of_filling_it_from_½F₂,_with_electrons_at_the_conduction_edge_eV": {"from charge 0 to +1": {"r²SCAN": -5.04, "HSE06": -4.74, "DD-PBE0": -4.42, "HISS": -4.83, "HSE06, relaxed": -4.68}, "from charge +2 to +1": {"r²SCAN": -3.91, "HSE06": -3.99, "DD-PBE0": -4.41, "HISS": -4.88, "HSE06, relaxed": -4.04}}, "if_it_parts_into_that_vacancy_and_a_distant_ion": {"added_ions_compared_in_this_cell": 2, "formation_energy_of_the_lowest_at_−1_eV": {"r²SCAN": -3.52, "HSE06": -3.43, "DD-PBE0": -3.83, "HISS": -4.04, "HSE06, relaxed": -3.47}, "its_sum_with_the_neutral_vacancy's_eV": {"r²SCAN": 0.6, "HSE06": 0.56, "DD-PBE0": 0.21, "HISS": 0.41, "HSE06, relaxed": 0.53}, "that_sum_over_the_searched_form_at_−1_eV": {"r²SCAN": -1.1, "HSE06": -0.95, "DD-PBE0": -0.94, "HISS": -0.89, "HSE06, relaxed": -0.92}, "level_(+1/−1)_with_that_sum,_from_the_conduction_edge_eV": {"r²SCAN": 0.76, "HSE06": 0.65, "DD-PBE0": 0.3, "HISS": 0.4, "HSE06, relaxed": 0.6}}, "notes": ["At charge −1, in r²SCAN, the highest filled level lies within 0.55 eV of the conduction edge, so in a larger cell the band may take its electrons.", "In r²SCAN, HSE06, DD-PBE0, HISS and relaxed HSE06 it's a shallow donor here, unless the ion can leave its site behind, and this form at −1 is at most metastable."], "note_on_the_runs": "A run of rough relaxations has up to four, with the time of all and the steps of the longest.", "run_times": ["rough r²SCAN relaxations of a search, in our DFT code, 23 runs (174 atoms): 109 to 2,120 s each on 4 vCPUs (AMD EPYC, Intel Xeon).", "relaxations with a learned potential, and not DFT (174 atoms): 6 s on one shared H100.", "r²SCAN relaxation and single point, in our DFT code, 4 runs (174 atoms): 253 to 724 s each on 8 vCPUs (AMD EPYC, Intel Xeon).", "single points in HSE06, DD-PBE0, HISS, with the search for lower states, in our DFT code, 2 runs (174 atoms): 48 to 51 s each on one H100.", "HSE06 relaxation and single point, in our DFT code, 2 runs (174 atoms): 23 to 32 s each on one H100.", "r²SCAN force constants by finite differences, in our DFT code, 3 runs (174 atoms): 268 to 684 s each on 8 vCPUs (AMD EPYC, Intel Xeon).", "the molecule F₂ in each method, with its modes, in our DFT code (2 atoms): 270 s on 8 vCPUs (AMD EPYC).", "the molecule O₂ in each method, in our DFT code (2 atoms): 291 s on 8 vCPUs (AMD EPYC).", "rough r²SCAN relaxations of a search, in our DFT code (174 atoms): 59 s on 8 vCPUs (AMD EPYC).", "single points in HSE06, DD-PBE0, HISS, with the search for lower states, in our DFT code (174 atoms): 38 s on one H200.", "HSE06 relaxation and single point, in our DFT code (174 atoms): 22 s on one H200.", "single points in r²SCAN, HSE06, DD-PBE0, HISS, with the search for lower states, in our DFT code (174 atoms): 124 s on one H200.", "single points in HSE06, with the search for lower states, in our DFT code (174 atoms): 36 s on one H200."]}